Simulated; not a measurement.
{"formula": "RbPu2Cl7", "space_group": "Cmmm", "property": "band gap", "method": {"name": "HSE06, without phonons or spin–orbit coupling", "program": "dft", "known_error": "We have no test on such magnets, and in our tests on four magnetic dioxides of actinides HSE06 missed the measured gap by 0.3 eV on average."}, "notes": ["Whether the gap is direct is judged in the zone of the magnetic cell, which is twice as large as the crystal's primitive cell and folds its bands.", "Spin–orbit coupling, which is left out, splits a partly filled f shell, and may change this gap markedly.", "The remaining notes are on the crystal's structure and ground state.", "A partly filled 5f shell has several states in r²SCAN, and a calculation can end in one that is up to 0.1 eV per atom above the lowest, with another gap and another ranking of the magnetic orders.", "r²SCAN puts the filled 5f levels of plutonium too high and the empty ones too low, so the real gap may be much wider than r²SCAN's, as it was by 1.5 to 2 eV in our tests of three dioxides.", "r²SCAN+rVV10 can choose the wrong magnetic order, or give one to a crystal that really has none."], "caution": "The crystal's structure or ground state is in some doubt; see the notes after the results.", "values": {"band_gap_eV": 3.44, "gap_type": "indirect", "least_direct_gap_eV": 3.47, "band_gap_with_spin_orbit_eV": null}, "structure": {"cell": {"a": 8.642, "b": 13.853, "c": 5.385}, "sites": [["Rb", "2a", 0, 0, 0], ["Pu", "4j", 0, 0.303, 0.5], ["Cl", "2c", 0.5, 0, 0.5], ["Cl", "4i", 0, 0.2876, 0], ["Cl", "8q", 0.1872, 0.1372, 0.5]], "relaxed_in": "r²SCAN+rVV10", "starting_structure": "a calculated one from the Alexandria database"}, "ground_state": {"method": "r²SCAN+rVV10", "program": "dft", "energy_above_hull_meV_per_atom": 67, "band_gap_eV": 0.94, "band_gap_with_spin_orbit_eV": 0.67, "magnetic_order": "antiferromagnetic"}, "notes_on_the_results": {"notes": ["HSE06 with spin–orbit coupling isn't set up here for magnets. The change that the coupling makes in r²SCAN+rVV10 would leave a gap of 3.16 eV, but what it does to this partly filled shell there needn't hold in HSE06.", "The remaining notes are on the crystal's structure and ground state.", "The ground state's moments on plutonium are the spins alone, without the orbital moments that spin–orbit coupling brings. The real moments on plutonium, and their order, may be quite different, or they may vanish."]}, "run_times": {"this_property": ["HSE06 single point with band energies, 2 runs (20 atoms, 16 k-points, bands at 3 k-points, spin-polarised): 6.6 to 8.5 min each on 32 vCPUs (Intel Xeon).", "PBEsol+U single point, 2 runs (20 atoms, 8 k-points, spin-polarised): 16 to 30 s each on 4 vCPUs (Intel Xeon).", "PBEsol+U search for the lowest filling of the orbitals (20 atoms, 8 k-points, spin-polarised, light settings): 2.2 min on 4 vCPUs (Intel Xeon).", "Together these used 8.3 vCPU-hours."]}}